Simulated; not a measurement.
{"formula": "BaSi(PO4)2", "space_group": "C2/m", "property": "phonon spectrum", "method": {"name": "harmonic phonons by finite displacements in r²SCAN", "program": "The DFT code for the forces and phonopy 4.13 for the interpolation, with our own scripts for the force constants and sums", "known_error": "In our tests of r²SCAN on insulators without moments, the highest optical frequency at Γ, without any longitudinal shift, was typically 1.3% from the measured one (91 crystals) and the entropy at 298 K 1.2% (62), with nine in ten within about 6 and 4%, but one soft polar mode was 30% too low."}, "notes": ["The force constants are from frozen waves at 6 distinct wavevectors, on a superlattice that is at least 9 Å across.", "The LO–TO splitting is from Born charges and ε∞ found by perturbation theory with r²SCAN.", "The optical frequencies at Γ are without the shift of the longitudinal modes.", "On a superlattice under 10 Å across the displacements may be off by 5% or more, since it has few of the long waves on which they rest.", "The sums over the modes are given whether or not the crystal survives to each temperature, and leave out anharmonicity and thermal expansion.", "An instability between the calculated wavevectors could be missed, as could a weak one to a uniform strain.", "The Debye temperature is that of a Debye spectrum with the same mean frequency, and can lie far from the usual one, which rests on the sound waves.", "The dispersion's lines are in the reciprocal axes of the conventional cell, and run from Γ up to the wave that doubles the primitive cell. A point with * is interpolated, which is least sure for the lowest branches, and can make a real mode imaginary. At ζ = 0 the longitudinal modes have their shift for that direction. On a superlattice under 10 Å across, a low mode with * can be off by half or more, as one was in our test of HfVGe.", "Wavevectors q are in the reciprocal axes of the conventional cell.", "The remaining notes are on the crystal's structure and ground state.", "The gap in r²SCAN is typically 20 to 30% too narrow, by our tests."], "values": {"has_imaginary_modes": false, "highest_frequency_cm-1": 1264, "optical_frequencies_at_gamma_cm-1": [89, 94, 116, 148, 204, 215, 217, 256, 256, 283, 305, 407, 432, 433, 468, 488, 491, 521, 542, 559, 584, 607, 642, 671, 718, 962, 1000, 1024, 1033, 1073, 1073, 1157, 1214], "highest_longitudinal_frequency_at_gamma_cm-1": 1264, "frequencies_at_zone_boundary_cm-1": {"q = (1, 0, 1/2)": [48, 104, 109, 111, 139, 157, 164, 216, 234, 242, 312, 348, 349, 357, 371, 407, 409, 423, 438, 443, 525, 542, 569, 584, 619, 650, 662, 777, 967, 1006, 1028, 1057, 1085, 1116, 1164, 1235], "q = (0, 0, 1/2)": [64, 65, 70, 76, 106, 114, 134, 205, 211, 222, 235, 277, 278, 312, 405, 432, 441, 471, 486, 493, 519, 544, 558, 584, 643, 648, 670, 756, 962, 1000, 1023, 1035, 1073, 1093, 1212, 1242], "q = (1/2, 1/2, 0)": [71, 80, 103, 120, 167, 172, 189, 225, 247, 303, 312, 319, 341, 360, 377, 387, 402, 412, 452, 488, 504, 549, 551, 603, 628, 661, 667, 735, 986, 1017, 1039, 1048, 1091, 1100, 1160, 1230], "q = (1/2, 1/2, 1/2)": [74, 99, 106, 113, 157, 177, 200, 224, 229, 304, 305, 328, 342, 358, 380, 386, 404, 412, 453, 489, 504, 547, 551, 591, 627, 667, 669, 737, 988, 1014, 1037, 1053, 1093, 1099, 1155, 1229], "q = (1, 0, 0)": [75, 90, 96, 110, 141, 160, 173, 207, 230, 241, 316, 347, 349, 369, 371, 406, 410, 414, 439, 452, 517, 541, 570, 584, 605, 648, 674, 775, 968, 1005, 1029, 1057, 1094, 1106, 1162, 1243]}, "dispersion_cm-1": {"(ζ, 0, 0)": {"ζ = 0": [0, 0, 0, 94, 103, 116, 148, 204, 215, 217, 256, 267, 283, 305, 407, 432, 434, 488, 491, 511, 521, 559, 576, 584, 642, 646, 671, 720, 962, 1000, 1024, 1045, 1073, 1100, 1214, 1237], "ζ = 1/2*": [57, 70, 91, 97, 128, 139, 152, 213, 219, 234, 278, 293, 306, 326, 385, 425, 437, 451, 468, 484, 534, 554, 574, 575, 591, 647, 690, 754, 965, 1003, 1037, 1048, 1085, 1100, 1179, 1245], "ζ = 1": [75, 90, 96, 110, 141, 160, 173, 207, 230, 241, 316, 347, 349, 369, 371, 406, 410, 414, 439, 452, 517, 541, 570, 584, 605, 648, 674, 775, 968, 1005, 1029, 1057, 1094, 1106, 1162, 1243]}, "(0, ζ, 0)": {"ζ = 0": [0, 0, 0, 89, 113, 116, 148, 204, 217, 219, 256, 256, 283, 305, 407, 433, 468, 488, 490, 521, 542, 559, 568, 584, 607, 647, 671, 718, 962, 1024, 1033, 1073, 1073, 1132, 1157, 1214], "ζ = 1/2*": [72, 92, 96, 115, 179, 188, 205, 236, 254, 280, 283, 325, 328, 357, 373, 383, 414, 432, 467, 486, 520, 528, 538, 602, 638, 650, 672, 730, 1003, 1004, 1048, 1065, 1069, 1110, 1154, 1223], "ζ = 1": [75, 90, 96, 110, 141, 160, 173, 207, 230, 241, 316, 347, 349, 369, 371, 406, 410, 414, 439, 452, 517, 541, 570, 584, 605, 648, 674, 775, 968, 1005, 1029, 1057, 1094, 1106, 1162, 1243]}, "(0, 0, ζ)": {"ζ = 0": [0, 0, 0, 89, 94, 116, 190, 204, 215, 217, 256, 256, 283, 305, 407, 432, 438, 469, 488, 491, 521, 544, 559, 584, 642, 648, 671, 755, 962, 1000, 1024, 1035, 1073, 1092, 1214, 1241], "ζ = 1/4*": [38, 40, 65, 84, 86, 113, 169, 209, 210, 221, 241, 272, 280, 309, 406, 432, 440, 470, 487, 492, 520, 544, 559, 584, 643, 648, 671, 755, 962, 1000, 1023, 1035, 1073, 1092, 1213, 1241], "ζ = 1/2": [64, 65, 70, 76, 106, 114, 134, 205, 211, 222, 235, 277, 278, 312, 405, 432, 441, 471, 486, 493, 519, 544, 558, 584, 643, 648, 670, 756, 962, 1000, 1023, 1035, 1073, 1093, 1212, 1242]}}, "density_of_states": {"bin_width_cm-1": 100, "percent_of_modes": [7, 12, 13, 11, 12, 12, 8, 3, 0, 3, 12, 5, 3]}, "mean_frequency_cm-1": 527, "mean_frequency_by_element_cm-1": {"Ba": 96, "Si": 505, "P": 665, "O": 549}, "debye_temperature_of_the_mean_frequency_K": 1011, "widest_gap_cm-1": 185, "branch_groups": [{"branches": 28, "range_cm-1": [0, 777], "kinetic_energy_percent": {"O": 65, "P": 13, "Ba": 11, "Si": 10}}, {"branches": 8, "range_cm-1": [962, 1264], "kinetic_energy_percent": {"O": 71, "P": 28}}], "zero_point_energy_meV_per_atom": 98.1, "vibrational_free_energy_meV_per_atom": {"50 K": 98, "100 K": 97, "200 K": 90, "298 K": 77, "600 K": 9, "1000 K": -131}, "vibrational_entropy_J_per_K_mol_atoms": {"50 K": 1.1, "100 K": 3.7, "200 K": 9.5, "298 K": 14.9, "600 K": 27.8, "1000 K": 39.3}, "isochoric_heat_capacity_J_per_K_mol_atoms": {"50 K": 2.2, "100 K": 5.7, "200 K": 11.5, "298 K": 15.4, "600 K": 21.2, "1000 K": 23.4}, "isochoric_specific_heat_at_298_K_J_per_g_K": 0.521, "mean_on_site_force_constant_N_per_m": {"Ba": 91, "Si": 484, "P": 1056, "O": 389}, "rms_displacement_along_one_axis_at_298_K_Å": {"Ba": 0.088, "Si": 0.062, "P": 0.061, "O": 0.085}, "rms_displacement_along_one_axis_at_0_K_Å": {"Ba": 0.038, "Si": 0.04, "P": 0.037, "O": 0.055}, "rms_displacement_by_axis_at_298_K_Å": {"Ba": {"a": 0.093, "b": 0.094, "c": 0.075}, "Si": {"a": 0.062, "b": 0.058, "c": 0.068}, "P": {"a": 0.062, "b": 0.059, "c": 0.063}, "O": {"a": 0.085, "b": 0.087, "c": 0.084}}}, "structure": {"cell": {"a": 7.902, "b": 4.974, "c": 7.658, "beta": 94.73}, "sites": [["Ba", "2a", 0, 0, 0], ["Si", "2c", 0, 0, 0.5], ["P", "4i", 0.3658, 0, 0.6909], ["O", "4i", 0.2171, 0, 0.5524], ["O", "4i", 0.3203, 0, 0.8793], ["O", "8j", 0.0233, 0.2478, 0.3348]], "relaxed_in": "r²SCAN", "starting_structure": "a calculated one from the Open Quantum Materials Database"}, "ground_state": {"method": "r²SCAN", "program": "dft", "energy_above_hull_meV_per_atom": 0, "magnetic_order": "none"}, "notes_on_the_results": {"notes": ["The zone's boundary is listed only where a wave doubles the cell. The softest mode there has 59% of its kinetic energy on Ba and 39% on O, and moves the atoms mostly along b. O moves furthest."]}, "run_times": {"this_property": ["r²SCAN single point, 101 runs: from 9 s (12 atoms, 72 k-points) to 30 s (24 atoms, 36 k-points) on 4 vCPUs (AMD EPYC), summing to 35 min.", "r²SCAN DFPT permittivity and Born charges with their ground state (12 atoms, 64 k-points, further k-points of its own for the field's response): 9 s on 16 vCPUs (AMD EPYC).", "phonopy, phonon spectrum and thermal properties from given force constants (12 atoms): 9 s on 4 vCPUs (Intel Xeon).", "phonopy, phonon density of states from given force constants (12 atoms): 4 s on 4 vCPUs (Intel Xeon).", "phonopy, phonon dispersion from given force constants (12 atoms): 1 s on 4 vCPUs (Intel Xeon).", "Together these used 2.4 vCPU-hours."]}}